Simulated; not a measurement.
{"material": "amorphous SiO₂/largely crystalline HfO₂ with an oxide layer of 75% Pb and 25% Sm", "family": "dipole layers between amorphous silica and largely crystalline hafnia", "design": {"dopant": "Pb", "codopant": "Sm", "share": 25}, "added_cations_1e14_per_cm2": {"Pb": 5.44, "Sm": 1.81}, "method": "Learned potentials made this structure. NEP89 quenched the two films, and PET-MAD relaxed them, and then, with every mass set to 25 u, melted the middle of the stack at 5000 K, held it at 3200 K for 4.5 ps, cooled it to 1400 K in 9 ps and then to 100 K, and relaxed it. r²SCAN in our DFT code at 500 eV (PAW, Γ point, dipole correction) then relaxed it for up to 12 steps, towards 0.12 eV/Å. Atoms tagged 0 stayed where the potentials put them, and those tagged 2 moved as one body. The undoped stacks' and crystalline oxides' values were calculated beforehand in our DFT code, with the same PAW files. A threshold shift is the vacuum step of a blank, which is the same stack with a layer of HfO₂, less this stack's. The learned potential is poor for open 4f shells, so it melted Y in place of Sm, and only the DFT relaxation tells the two apart. There Sm is trivalent, with its 4f electrons held in the core, so their levels are left out of the gap.", "check_against_measurements": "This method missed its check: for six elements, differences between mean shifts were 0.32 V off, where 0.25 was allowed and predicting no change gives 0.44. That supports a large change's direction, and not its size. The other quantities are unchecked. No measured shift was compared for Pb. No measured shift was compared for Sm.", "limits": "There is no silicon channel, gate metal or fixed charge, and the layer was put at the interface by hand. The potentials have no explicit long-range electrostatics. PET-MAD's energies favour large dipoles more than r²SCAN's do, so it probably exaggerates differences between layers. The slab's free faces can set its gap. The melt's height is fixed by an assumed volume for each oxide, which the added thickness mostly repeats.", "note": "This is one small glass. Its step scatters from glass to glass by 0.6 to 1.2 V, depending on the layer, so only the mean of many is a prediction. A state's shares are as our DFT code divides it among the atoms, and another division would give other shares.", "caution": "Some of these results are doubtful; see the notes after them.", "zero_of_the_shifts": "The blank only adds HfO₂ to HfO₂, which should shift nothing, yet its vacuum step lies 0.26 ± 0.05 V from that of the stack with no layer, for an unknown cause. So the zero of these shifts is unsure by about that much, and those from the blank were mostly more negative than the measured ones.", "threshold_shift_of_all_cells_V": {"mean": -0.701, "standard_error": 0.072, "cells": 126, "mean_from_the_stack_with_no_layer": -0.436}, "r2SCAN": {"vacuum_step_hafnia_less_silica_eV": -0.401, "slab_gap_eV": 3.49, "highest_filled_state_shares": {"Si": 0.01, "O": 0.83, "Hf": 0.02, "Pb": 0.13, "Sm": 0.01}, "lowest_empty_state_shares": {"Si": 0.02, "O": 0.42, "Hf": 0.03, "Pb": 0.53, "Sm": 0.01}, "threshold_shift_V": -1.003, "largest_force_left_eV_per_angstrom": 0.114, "dopants": {"Pb": {"effective_coordination_number": 3.26, "oxygen_bond_angstrom": 2.324, "share_of_its_oxygens_on_Si": 0.3, "share_of_its_oxygens_on_Hf": 0.7}, "Sm": {"effective_coordination_number": 4.18, "oxygen_bond_angstrom": 2.278, "share_of_its_oxygens_on_Si": 0.22, "share_of_its_oxygens_on_Hf": 0.67}}, "Si_O_Si_bridges": 45, "oxygens_on_one_Si": 6, "O_O_bonds": 0}, "structure_from_the_learned_potentials": {"cell_angstrom": [10.5, 10.5, 29.0], "elements": "Si O Si O O Si Si O Si O O O O Si O Si O O O O Si O Si O O Si Si Si O O O O Si O O Si O O O Si O O O Si O Si O O O O O O O Si Si O O O O O O O Si Si Si O Si O O Si O O O Hf O O O Hf Hf O Hf O O O O O O O O O O Hf O O O Hf O O O Hf O O O O O Hf O O O Hf O Hf O Hf Hf O Hf O O O O O Hf Hf O Hf Hf O O O Hf O Hf Hf O O Hf O O O Hf O Hf Hf O Pb Pb O Pb O O Pb O Sm O Pb O O Pb O Sm", "tags": "00001100011011111111101000011110101011010100110101001100111000000000110012211121221212212221111111212211222122122122121112221111221221122122211111111111111111111", "positions_angstrom": [[4.75, 7.036, 8.356], [2.42, 5.132, 5.61], [0.911, 1.338, 5.875], [9.968, 1.146, 5.106], [8.272, 0.371, 11.59], [7.251, 5.576, 9.014], [4.015, 5.354, 5.987], [6.361, 6.863, 8.566], [9.177, 10.267, 5.539], [10.115, 7.504, 9.362], [5.64, 0.702, 11.537], [8.077, 5.046, 7.708], [2.231, 3.617, 12.653], [4.238, 0.636, 10.708], [6.296, 4.547, 9.846], [0.542, 8.106, 12.208], [2.724, 4.264, 10.124], [10.104, 6.759, 11.879], [4.532, 0.776, 9.125], [1.937, 8.897, 9.24], [1.65, 4.828, 9.06], [4.184, 5.686, 7.596], [2.944, 8.407, 10.418], [8.884, 2.545, 7.82], [4.571, 6.675, 5.199], [6.017, 2.934, 5.962], [1.333, 4.062, 6.203], [7.08, 1.286, 11.033], [2.033, 7.71, 11.578], [6.816, 5.182, 12.577], [3.596, 9.716, 11.096], [9.097, 10.41, 7.179], [1.868, 4.2, 14.136], [2.568, 8.235, 5.218], [3.24, 1.817, 11.145], [8.727, 3.839, 6.847], [10.419, 9.341, 11.368], [7.071, 1.218, 9.417], [7.56, 3.459, 5.758], [9.842, 6.236, 10.34], [10.188, 4.301, 6.21], [7.191, 2.793, 11.58], [1.618, 2.688, 5.369], [0.97, 7.788, 8.571], [1.831, 6.386, 8.624], [9.882, 0.369, 11.195], [4.386, 8.223, 7.295], [0.177, 1.326, 12.177], [6.209, 0.022, 7.214], [9.886, 0.774, 9.614], [0.701, 8.116, 7.036], [10.209, 9.089, 5.018], [0.2, 4.926, 9.857], [3.215, 3.422, 11.407], [6.171, 10.5, 5.584], [0.667, 1.459, 7.474], [8.285, 5.96, 10.193], [4.721, 3.891, 11.802], [4.105, 7.43, 9.813], [5.818, 1.536, 5.123], [7.659, 10.104, 5.008], [1.819, 3.884, 7.725], [4.148, 8.184, 5.673], [5.887, 1.155, 8.324], [1.2, 8.951, 5.732], [4.926, 4.071, 5.57], [9.696, 1.158, 8.065], [5.078, 9.391, 5.083], [1.313, 2.926, 15.009], [6.312, 4.157, 11.446], [1.77, 10.483, 5.744], [5.759, 2.565, 7.533], [4.369, 7.48, 19.814], [4.308, 2.496, 23.567], [0.307, 9.5, 21.979], [6.274, 1.421, 15.563], [4.123, 7.512, 17.069], [5.489, 9.251, 19.919], [6.974, 7.746, 22.464], [1.512, 4.17, 20.312], [4.31, 5.995, 23.566], [3.164, 0.747, 23.989], [8.59, 2.08, 17.456], [5.607, 7.745, 23.937], [9.144, 9.722, 18.276], [0.31, 5.998, 21.979], [5.558, 9.499, 21.98], [9.258, 1.043, 20.057], [0.355, 4.246, 23.934], [8.084, 2.496, 22.176], [8.086, 5.997, 22.174], [2.357, 0.764, 18.498], [6.816, 7.822, 20.393], [7.77, 8.91, 15.792], [4.592, 4.546, 19.174], [5.924, 6.013, 19.749], [6.036, 1.897, 18.16], [6.346, 9.658, 18.07], [8.414, 4.247, 23.987], [0.265, 5.987, 19.831], [5.555, 2.498, 21.98], [3.166, 7.748, 23.988], [10.264, 0.6, 15.407], [1.592, 7.884, 20.343], [0.304, 2.496, 21.976], [9.559, 2.496, 23.563], [3.163, 4.247, 23.992], [3.526, 2.113, 19.383], [5.605, 4.246, 23.936], [9.562, 9.496, 23.567], [3.822, 9.855, 18.836], [9.559, 5.996, 23.564], [0.358, 0.748, 23.936], [10.201, 2.382, 16.231], [1.723, 4.247, 22.463], [2.836, 9.498, 22.177], [5.081, 0.4, 16.804], [5.558, 5.996, 21.979], [1.288, 9.367, 18.121], [9.623, 7.579, 19.779], [9.611, 4.376, 19.43], [8.416, 0.749, 23.991], [4.31, 9.497, 23.566], [6.973, 0.747, 22.465], [6.759, 4.209, 20.358], [10.499, 9.359, 19.837], [6.147, 7.762, 16.562], [5.172, 9.399, 15.494], [2.833, 2.498, 22.178], [2.837, 5.996, 22.177], [5.338, 2.728, 19.866], [5.606, 0.748, 23.938], [1.722, 0.746, 22.462], [2.845, 7.893, 18.557], [9.002, 3.779, 15.394], [8.085, 9.497, 22.183], [1.724, 7.747, 22.462], [6.485, 0.679, 20.326], [8.416, 7.744, 23.99], [0.357, 7.748, 23.935], [6.972, 4.247, 22.462], [0.812, 2.216, 18.021], [7.854, 0.684, 18.694], [10.497, 2.686, 19.895], [6.617, 6.428, 15.103], [2.759, 4.19, 18.011], [1.503, 0.73, 13.812], [3.168, 4.947, 14.763], [6.888, 10.216, 14.212], [0.615, 8.473, 13.76], [1.616, 6.252, 18.276], [1.665, 6.949, 15.334], [1.348, 0.665, 20.291], [8.939, 5.724, 14.479], [3.244, 1.05, 16.705], [5.018, 6.182, 13.6], [6.646, 6.494, 17.999], [9.918, 6.935, 15.891], [6.907, 3.422, 16.503], [0.674, 5.307, 14.063], [9.792, 9.053, 16.332]]}, "structure_after_r2SCAN": {"cell_angstrom": [10.5, 10.5, 29.0], "elements": "Si O Si O O Si Si O Si O O O O Si O Si O O O O Si O Si O O Si Si Si O O O O Si O O Si O O O Si O O O Si O Si O O O O O O O Si Si O O O O O O O Si Si Si O Si O O Si O O O Hf O O O Hf Hf O Hf O O O O O O O O O O Hf O O O Hf O O O Hf O O O O O Hf O O O Hf O Hf O Hf Hf O Hf O O O O O Hf Hf O Hf Hf O O O Hf O Hf Hf O O Hf O O O Hf O Hf Hf O Pb Pb O Pb O O Pb O Sm O Pb O O Pb O Sm", "tags": "00001100011011111111101000011110101011010100110101001100111000000000110012211121221212212221111111212211222122122122121112221111221221122122211111111111111111111", "positions_angstrom": [[4.75, 7.036, 8.356], [2.42, 5.132, 5.61], [0.911, 1.338, 5.875], [9.968, 1.146, 5.106], [8.27, 0.397, 11.609], [7.24, 5.566, 9.009], [4.015, 5.354, 5.987], [6.361, 6.863, 8.566], [9.177, 10.267, 5.539], [10.104, 7.478, 9.329], [5.624, 0.742, 11.508], [8.077, 5.046, 7.708], [2.199, 3.615, 12.583], [4.228, 0.64, 10.68], [6.267, 4.543, 9.818], [0.518, 8.094, 12.165], [2.751, 4.285, 10.095], [10.1, 6.733, 11.847], [4.526, 0.752, 9.096], [1.936, 8.908, 9.219], [1.657, 4.833, 9.053], [4.184, 5.686, 7.596], [2.938, 8.414, 10.401], [8.884, 2.545, 7.82], [4.571, 6.675, 5.199], [6.017, 2.934, 5.962], [1.333, 4.062, 6.203], [7.082, 1.299, 11.028], [2.006, 7.703, 11.526], [6.785, 5.206, 12.528], [3.601, 9.714, 11.083], [9.097, 10.41, 7.179], [1.811, 4.107, 14.09], [2.568, 8.235, 5.218], [3.218, 1.817, 11.074], [8.727, 3.839, 6.847], [10.355, 9.302, 11.322], [7.07, 1.22, 9.411], [7.56, 3.459, 5.758], [9.836, 6.215, 10.314], [10.188, 4.301, 6.21], [7.198, 2.814, 11.551], [1.618, 2.688, 5.369], [0.97, 7.788, 8.571], [1.834, 6.39, 8.616], [9.878, 0.357, 11.193], [4.386, 8.223, 7.295], [0.24, 1.281, 12.136], [6.209, 0.022, 7.214], [9.867, 0.766, 9.608], [0.701, 8.116, 7.036], [10.209, 9.089, 5.018], [0.199, 4.91, 9.83], [3.205, 3.41, 11.371], [6.171, 10.5, 5.584], [0.667, 1.459, 7.474], [8.28, 5.934, 10.185], [4.713, 3.858, 11.785], [4.098, 7.432, 9.803], [5.818, 1.536, 5.123], [7.659, 10.104, 5.008], [1.819, 3.884, 7.725], [4.148, 8.184, 5.673], [5.887, 1.155, 8.324], [1.2, 8.951, 5.732], [4.926, 4.071, 5.57], [9.696, 1.158, 8.065], [5.078, 9.391, 5.083], [1.209, 2.825, 14.907], [6.294, 4.163, 11.423], [1.77, 10.483, 5.744], [5.759, 2.565, 7.533], [4.104, 7.31, 19.734], [4.01, 2.334, 23.443], [0.009, 9.338, 21.855], [5.837, 1.155, 15.272], [3.938, 7.245, 17.014], [5.232, 9.088, 19.799], [6.676, 7.584, 22.34], [1.258, 4.048, 20.218], [4.012, 5.833, 23.442], [2.866, 0.585, 23.865], [8.282, 1.662, 16.96], [5.308, 7.583, 23.812], [8.914, 9.623, 18.31], [0.012, 5.836, 21.854], [5.26, 9.337, 21.856], [8.751, 1.326, 19.829], [0.057, 4.084, 23.809], [7.786, 2.334, 22.051], [7.788, 5.835, 22.049], [2.077, 0.574, 18.36], [6.539, 7.662, 20.268], [7.476, 8.798, 15.677], [4.343, 4.366, 19.0], [5.653, 5.83, 19.634], [5.768, 1.74, 17.946], [6.074, 9.462, 17.93], [8.116, 4.085, 23.862], [0.048, 5.762, 19.669], [5.257, 2.336, 21.856], [2.868, 7.585, 23.864], [10.24, 0.49, 15.198], [1.355, 7.691, 20.212], [0.006, 2.333, 21.852], [9.261, 2.333, 23.439], [2.865, 4.085, 23.867], [3.264, 1.917, 19.223], [5.307, 4.084, 23.812], [9.264, 9.334, 23.443], [3.561, 9.672, 18.695], [9.261, 5.833, 23.44], [0.06, 0.586, 23.812], [10.022, 2.24, 16.039], [1.424, 4.085, 22.339], [2.538, 9.336, 22.052], [4.779, 0.173, 16.653], [5.26, 5.834, 21.855], [1.05, 9.149, 17.991], [9.374, 7.34, 19.636], [9.442, 4.212, 19.102], [8.118, 0.586, 23.867], [4.012, 9.335, 23.441], [6.674, 0.585, 22.341], [6.476, 4.03, 20.232], [10.299, 9.053, 19.731], [5.93, 7.566, 16.529], [4.826, 9.119, 15.401], [2.535, 2.336, 22.054], [2.539, 5.834, 22.052], [5.085, 2.536, 19.718], [5.308, 0.586, 23.814], [1.424, 0.584, 22.337], [2.631, 7.7, 18.44], [8.839, 3.627, 15.19], [7.786, 9.335, 22.058], [1.426, 7.585, 22.338], [6.154, 0.527, 20.164], [8.117, 7.582, 23.866], [0.059, 7.586, 23.81], [6.674, 4.085, 22.338], [0.556, 2.033, 17.84], [7.566, 0.575, 18.508], [10.297, 2.538, 19.744], [6.364, 6.268, 15.044], [2.563, 4.036, 17.763], [1.546, 0.63, 13.804], [3.134, 4.771, 14.76], [6.455, 9.871, 14.026], [0.615, 8.466, 13.706], [1.408, 6.063, 18.13], [1.435, 6.882, 15.294], [0.966, 0.524, 20.117], [8.709, 5.591, 14.243], [2.928, 0.792, 16.541], [4.769, 6.085, 13.573], [6.468, 6.296, 17.924], [9.71, 6.899, 15.687], [6.649, 3.118, 16.15], [0.624, 5.217, 14.011], [9.563, 9.037, 16.233]]}, "notes_on_the_results": {"known_limit": "Where our DFT code holds a lanthanide's 4f shell in the core, it uses pslibrary's PAW files with an added f projector. That projector was set by agreement with VASP, so a repeat in VASP isn't wholly independent. "}, "run_times": ["melt and quench of 2 cells with the learned potential PET-MAD, 64 runs (161 atoms): 2,015 to 6,331 s each on 4 vCPUs (AMD EPYC, Intel Xeon).", "r²SCAN relaxation in our DFT code, 127 runs (161 atoms): 126 to 974 s each on 16 vCPUs (AMD EPYC, Intel Xeon).", "HSE06 single point in our DFT code, 4 runs (161 atoms): 677 to 1,255 s each on 16 vCPUs (AMD EPYC, Intel Xeon)."]}